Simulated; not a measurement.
{"formula": "Sc5Bi2", "space_group": "Cmcm", "property": "relaxed structure and formation energy", "method": {"name": "r²SCAN", "program": "dft", "known_error": "On compounds other than oxides and halides in our tests, it missed measured formation enthalpies by 0.06 eV per atom and volumes by 1.6% on average. Its competing phases and elements may have used any of our builds. Put on one zero, their energies agreed within 0.13 meV per atom in nine of ten, but about one magnetic run in fifty ended in another state."}, "notes": ["A learned potential took the relaxation's first steps, and DFT finished it. No distortion of lower symmetry was looked for, except any that an order of spins or orbitals brings, so the crystal may be unstable against one.", "The values with spin–orbit coupling rest on a further run, with no atom moved and the spins started along c. All the others leave it out. In our tests on four compounds of Pb, formation energies lay 0.12 eV per atom below measured enthalpies on average without the coupling, and 0.03 below with it.", "The hull is built from a list of measured and predicted phases of these elements, in the same method. Most of those were relaxed by a learned potential and then loosely by DFT, which in a few left the potential's cell as it was.", "In our tests the cohesive energies of 22 transition metals missed by 0.4 eV per atom on average, and a compound carries its elements' errors in proportion.", "Without spin–orbit coupling, which lowers free atoms of Tl, Pb, Bi and Po, the cohesive energy is too high.", "The states at the Fermi level are averaged over about 0.1 eV.", "A label such as Sc1 counts that element's sites, in the structure's order.", "The formation energy is relative to hcp Sc (ferromagnetic in r²SCAN, unlike the real metal; the moments lower that metal by about 40 meV per Sc atom) and rhombohedral Bi.", "Our list of phases has no other structure of this formula, so none was compared."], "caution": "Some of these results are doubtful; see the notes after them.", "values": {"formation_energy_eV_per_atom": -0.55, "energy_above_hull_meV_per_atom": 16, "cohesive_energy_eV_per_atom": 4.08, "band_gap_eV": 0.0, "states_at_fermi_level_per_eV_per_atom": 0.85, "unenhanced_sommerfeld_coefficient_mJ_per_K2_per_mol_of_atoms": 2.0, "density_g_per_cm3": 6.19, "volume_Å3_per_atom": 24.63, "magnetic_order": "ferrimagnetic", "kind_of_order_is_decided_in_this_method": false, "net_moment_μB_per_formula_unit": 0.68, "formation_energy_with_spin_orbit_eV_per_atom": -0.522, "band_gap_with_spin_orbit_eV": 0.0, "states_at_fermi_level_with_spin_orbit_per_eV_per_atom": 0.84, "dimensions_of_bonding": 3, "is_polar": false, "nearest_neighbours_Å": {"Sc–Bi": 2.99, "Sc–Sc": 3.05}, "neighbours": {"Sc1 and Sc3": "10 Sc at 3.05 to 3.52 Å and 2 Bi at 3.15 to 3.16 Å [cuboctahedron]", "Sc2": "8 Sc (4 at 3.05, 2 at 3.45 and 2 at 3.46 Å) and 4 Bi at 3.13 Å [cuboctahedron]", "Sc4 and Sc5": "5 Bi at 2.99 to 3.09 Å and 4 Sc at 3.45 to 3.52 Å", "Bi1 and Bi2": "9 Sc at 2.99 to 3.16 Å"}, "lowest_mixture_of_other_formulas": [{"formula": "Sc2Bi", "space_group": "P4/nmm", "share_of_atoms": 0.857, "formation_energy_eV_per_atom": -0.66, "structure_is_by_analogy": true}, {"formula": "Sc", "share_of_atoms": 0.143}], "energy_above_that_mixture_meV_per_atom": 16}, "structure": {"cell": {"a": 4.32, "b": 37.02, "c": 4.313}, "sites": [["Sc", "4c", 0, 0.033, 0.25], ["Sc", "4c", 0, 0.25, 0.25], ["Sc", "4c", 0, 0.4664, 0.25], ["Sc", "4c", 0, 0.6081, 0.25], ["Sc", "4c", 0, 0.8229, 0.25], ["Bi", "4c", 0, 0.6889, 0.25], ["Bi", "4c", 0, 0.9045, 0.25]], "relaxed_in": "r²SCAN", "before_relaxation": {"source": "a calculated one from the Alexandria database", "space_group": "Cmcm", "cell": {"a": 4.339, "b": 37.098, "c": 4.32}, "sites": [["Sc", "4c", 0, 0.0332, 0.25], ["Sc", "4c", 0, 0.2499, 0.25], ["Sc", "4c", 0, 0.4667, 0.25], ["Sc", "4c", 0, 0.6077, 0.25], ["Sc", "4c", 0, 0.8227, 0.25], ["Bi", "4c", 0, 0.6887, 0.25], ["Bi", "4c", 0, 0.9047, 0.25]]}}, "notes_on_the_results": {"notes": ["The relaxed crystal is itself among the listed phases, one from Alexandria.", "The magnetic order is undecided, since the lowest states are too close to rank with confidence. DFT often gives a metal weak moments that the real one lacks, so this one's may not be real."]}, "run_times": {"relaxation_and_ground_state": ["The learned potential PET-MAD, first guess at the structure, which DFT may not use (14 atoms): 12 s on 4 vCPUs (AMD EPYC).", "r²SCAN single point, 2 runs (14 atoms): 24 s (160 k-points, light settings) and 26 s (42 k-points, spin-polarised) on 4 vCPUs (AMD EPYC).", "r²SCAN single point, 36 runs (spin-polarised): from 12 s (14 atoms, 160 k-points, light settings) to 7.6 min (28 atoms, 90 k-points, light settings) on 16 vCPUs (AMD EPYC), summing to 41 min.", "r²SCAN relaxation, 2 runs (spin-polarised): 45 s (14 atoms, 108 k-points, 5 steps) and 3.2 min (28 atoms, 168 k-points, 4 steps) on 16 vCPUs (AMD EPYC).", "r²SCAN single point, 12 runs (spin-polarised, light settings): from 69 s (28 atoms, 80 k-points) to 3.1 min (14 atoms, 160 k-points) on 16 vCPUs (AMD EPYC), summing to 24 min.", "r²SCAN single point with band energies (14 atoms, 336 k-points, bands at 162 k-points, spin-polarised): 70 s on 16 vCPUs (AMD EPYC).", "r²SCAN single point with density of states (14 atoms, 77 k-points, 616-point k-mesh for the density of states, spin-polarised): 34 s on 16 vCPUs (AMD EPYC).", "r²SCAN+SOC single point with density of states (14 atoms, 77 k-points, 616-point k-mesh for the density of states): 1.9 min on 16 vCPUs (AMD EPYC).", "Together these used 19 vCPU-hours."]}}